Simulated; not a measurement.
{"formula": "V2O5", "space_group": "Fdd2", "property": "infrared spectrum", "method": {"name": "r²SCAN, from the harmonic vibrations at Γ and the Born charges", "program": "dft", "known_error": "In our tests of r²SCAN on 200 measured infrared and Raman lines of 41 crystals, half of the frequencies were within 1.6% and nine in ten within 7%, soft ones worst, but no intensity was compared with a measurement."}, "notes": ["By symmetry, the optical modes are 10A2, seen in Raman spectra alone; and 9A1 + 10B1 + 10B2, seen in both Raman and infrared spectra.", "Only a few kinds of bond are examined in naming a mode's motion, so it may also stretch others.", "The lines are at their harmonic, transverse frequencies. Stability away from Γ wasn't calculated. Intensities are areas, averaged over directions and for a mole of the formula as it's written. A relative one has the largest as 100, and is null where symmetry forbids the line. Brackets give the direction of the field that is absorbed. Only the main shares of the kinetic energy are given.", "The remaining notes are on the crystal's structure and ground state.", "In our tests on thirteen oxides of pentavalent V, the gap in r²SCAN was from 13% narrower than the measured one to 30% wider, and more often wider."], "caution": "Some of these results are doubtful; see the notes after them.", "values": {"infrared_active_lines": 29, "strongest_line_cm-1": 679, "its_intensity_km_per_mol": 4504, "total_intensity_km_per_mol": 10123, "highest_polar_longitudinal_frequency_cm-1": 1105, "lines": [{"frequency_cm-1": 27, "symmetry": "B1 (∥ a)", "relative_intensity": 0, "raman_active": true, "kinetic_energy": "O 55%, V 45%"}, {"frequency_cm-1": 33, "symmetry": "A1 (∥ c)", "relative_intensity": 0, "raman_active": true, "kinetic_energy": "O 55%, V 45%"}, {"frequency_cm-1": 56, "symmetry": "B2 (∥ b)", "relative_intensity": 0, "raman_active": true, "kinetic_energy": "O 92%"}, {"frequency_cm-1": 61, "symmetry": "A2", "relative_intensity": null, "raman_active": true, "kinetic_energy": "O 91%"}, {"frequency_cm-1": 61, "symmetry": "B1 (∥ a)", "relative_intensity": 0, "raman_active": true, "kinetic_energy": "O 98%"}, {"frequency_cm-1": 63, "symmetry": "A2", "relative_intensity": null, "raman_active": true, "kinetic_energy": "O 70%, V 30%"}, {"frequency_cm-1": 72, "symmetry": "A1 (∥ c)", "relative_intensity": 0, "raman_active": true, "kinetic_energy": "O 89%"}, {"frequency_cm-1": 131, "symmetry": "B2 (∥ b)", "relative_intensity": 0, "raman_active": true, "kinetic_energy": "O 66%, V 34%"}, {"frequency_cm-1": 156, "symmetry": "A2", "relative_intensity": null, "raman_active": true, "kinetic_energy": "V 55%, O 45%"}, {"frequency_cm-1": 165, "symmetry": "B1 (∥ a)", "relative_intensity": 0, "raman_active": true, "kinetic_energy": "O 68%, V 32%"}, {"frequency_cm-1": 175, "symmetry": "A1 (∥ c)", "relative_intensity": 0, "raman_active": true, "kinetic_energy": "O 92%"}, {"frequency_cm-1": 207, "symmetry": "B2 (∥ b)", "relative_intensity": 0, "raman_active": true, "kinetic_energy": "O 63%, V 37%"}, {"frequency_cm-1": 235, "symmetry": "B1 (∥ a)", "relative_intensity": 0, "raman_active": true, "kinetic_energy": "O 89%"}, {"frequency_cm-1": 267, "symmetry": "A2", "relative_intensity": null, "raman_active": true, "kinetic_energy": "O 94%"}, {"frequency_cm-1": 283, "symmetry": "A1 (∥ c)", "relative_intensity": 0, "raman_active": true, "kinetic_energy": "O 77%, V 23%"}, {"frequency_cm-1": 287, "symmetry": "B2 (∥ b)", "relative_intensity": 0, "raman_active": true, "kinetic_energy": "O 96%"}, {"frequency_cm-1": 301, "symmetry": "B1 (∥ a)", "relative_intensity": 0, "raman_active": true, "kinetic_energy": "O 68%, V 32%"}, {"frequency_cm-1": 319, "symmetry": "B2 (∥ b)", "relative_intensity": 0, "raman_active": true, "kinetic_energy": "O 81%, V 19%"}, {"frequency_cm-1": 340, "symmetry": "B1 (∥ a)", "relative_intensity": 0, "raman_active": true, "kinetic_energy": "O 78%, V 22%"}, {"frequency_cm-1": 355, "symmetry": "A2", "relative_intensity": null, "raman_active": true, "kinetic_energy": "O 81%, V 19%"}, {"frequency_cm-1": 361, "symmetry": "A1 (∥ c)", "relative_intensity": 0, "raman_active": true, "kinetic_energy": "O 88%"}, {"frequency_cm-1": 363, "symmetry": "B2 (∥ b)", "relative_intensity": 0, "raman_active": true, "kinetic_energy": "O 92%"}, {"frequency_cm-1": 364, "symmetry": "A2", "relative_intensity": null, "raman_active": true, "kinetic_energy": "O 93%"}, {"frequency_cm-1": 466, "symmetry": "B1 (∥ a)", "relative_intensity": 0, "raman_active": true, "kinetic_energy": "O 65%, V 35%"}, {"frequency_cm-1": 470, "symmetry": "A1 (∥ c)", "relative_intensity": 0, "raman_active": true, "kinetic_energy": "O 76%, V 24%"}, {"frequency_cm-1": 542, "symmetry": "A2", "relative_intensity": null, "raman_active": true, "kinetic_energy": "V 64%, O 36%"}, {"frequency_cm-1": 560, "symmetry": "B2 (∥ b)", "relative_intensity": 0, "raman_active": true, "kinetic_energy": "V 82%, O 18%"}, {"frequency_cm-1": 565, "symmetry": "A2", "relative_intensity": null, "raman_active": true, "kinetic_energy": "V 69%, O 31%"}, {"frequency_cm-1": 576, "symmetry": "A1 (∥ c)", "relative_intensity": 0, "raman_active": true, "kinetic_energy": "V 73%, O 27%"}, {"frequency_cm-1": 675, "symmetry": "B1 (∥ a)", "relative_intensity": 85, "raman_active": true, "kinetic_energy": "O 78%, V 22%", "motion": "stretches V–O"}, {"frequency_cm-1": 679, "symmetry": "B2 (∥ b)", "relative_intensity": 100, "raman_active": true, "kinetic_energy": "O 76%, V 24%", "motion": "stretches V–O"}, {"frequency_cm-1": 682, "symmetry": "A1 (∥ c)", "relative_intensity": 25, "raman_active": true, "kinetic_energy": "O 78%, V 22%", "motion": "stretches V–O"}, {"frequency_cm-1": 929, "symmetry": "B1 (∥ a)", "relative_intensity": 3, "raman_active": true, "kinetic_energy": "O 80%, V 20%", "motion": "stretches V–O"}, {"frequency_cm-1": 945, "symmetry": "B2 (∥ b)", "relative_intensity": 0, "raman_active": true, "kinetic_energy": "O 92%", "motion": "stretches V–O"}, {"frequency_cm-1": 975, "symmetry": "A2", "relative_intensity": null, "raman_active": true, "kinetic_energy": "O 83%, V 17%", "motion": "stretches V–O"}, {"frequency_cm-1": 1059, "symmetry": "B2 (∥ b)", "relative_intensity": 0, "raman_active": true, "kinetic_energy": "O 79%, V 21%", "motion": "stretches V–O"}, {"frequency_cm-1": 1069, "symmetry": "A2", "relative_intensity": null, "raman_active": true, "kinetic_energy": "O 78%, V 22%", "motion": "stretches V–O"}, {"frequency_cm-1": 1070, "symmetry": "B1 (∥ a)", "relative_intensity": 2, "raman_active": true, "kinetic_energy": "O 77%, V 23%", "motion": "stretches V–O"}, {"frequency_cm-1": 1077, "symmetry": "A1 (∥ c)", "relative_intensity": 7, "raman_active": true, "kinetic_energy": "O 74%, V 26%", "motion": "stretches V–O"}]}, "structure": {"cell": {"a": 10.146, "b": 19.975, "c": 5.525}, "sites": [["V", "16b", 0.0423, 0.0802, 0], ["O", "8a", 0, 0, 0.1127], ["O", "16b", 0.1018, 0.372, 0.4539], ["O", "16b", 0.1345, 0.3213, 0.0006]], "relaxed_in": "r²SCAN", "starting_structure": "a calculated one from the Alexandria database"}, "ground_state": {"method": "r²SCAN", "program": "dft", "energy_above_hull_meV_per_atom": 52, "magnetic_order": "none"}, "notes_on_the_results": {"notes": ["The second strongest line, at 675 cm⁻¹, is 85% as strong as the strongest, so a small error could make them change places.", "The Born charges, as means over directions and each element's atoms, are 4.46 for V and −1.78 for O. A line's dipole needn't follow from the mean Born charges, since their principal values run from 2.40 to 5.63 for V and from −6.39 to −0.43 for O.", "The stiffness against its softest strain is too small, or too uncertain, to tell whether the structure is mechanically stable.", "The remaining notes are on the crystal's structure and ground state.", "The crystal lies 52 meV per atom above another structure of this formula, one from our own calculations in space group P4/n.", "Another structure of this formula, a measured one (COD 2020756) in space group Pmmn, lies 40 meV per atom below the crystal."]}, "run_times": {"this_property": ["r²SCAN DFPT Γ-point phonons, permittivity and Born charges with their ground state (14 atoms, 48 k-points, further k-points of its own for the field's response): 34 s on 16 vCPUs (AMD EPYC)."]}}